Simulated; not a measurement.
{"subject": "Diffusion of one Pt adatom on Ir(111)", "series": ["Adatoms on Ir(111), in which the adatom changes", "Pt adatoms on metals' close-packed faces, in which the substrate's metal changes"], "substrate": "The cell has Ir₆₄ and one adatom, in 10.84 × 10.84 Å at 60°, and is 22.1 Å high. It was cut from the fcc crystal (a = 3.834 Å in r²SCAN+rVV10), with close-packed rows along x, and its lowest 32 atoms are held. The clean slab was relaxed in each semilocal method, also from one random shake, which found nothing lower by over 0.02 eV. No other reconstruction was tried, whatever the real face does.", "method": {"r²SCAN+rVV10": "Plane-wave PAW in the DFT code, with a cutoff of 570 eV (the middle of a smooth one), 3 × 3 k-points centred on Γ, Gaussian smearing of 0.15 eV extrapolated to zero, and a dipole correction. Sites and saddles were run without spin, unless a test of each found a lower magnetic state. Each site and saddle is converged to 0.03 eV/Å on DFT's own forces, and each saddle's DFT curvature along its path is negative or nearly zero, unless a doubt says otherwise. Forces had an SCF tolerance of 1e-6 eV an atom, which is looser than the default. Each energy had the default, and the program's search for lower electronic states.", "PBEsol": "Converged in the same way at its own lattice constant (-0.1%), with a cutoff of 420 eV. Its points began at r²SCAN+rVV10's, and it had no search of its own for other sites or paths.", "RPBE": "Converged in the same way at its own lattice constant (+1.4%), with a cutoff of 420 eV. Its points began at r²SCAN+rVV10's, and it had no search of its own for other sites or paths.", "search": "The learned potential PET-MAD-S v1.6.0, corrected to this case's 11 r²SCAN+rVV10 points, proposed the structures. From 6 unlike places it found 2 sites and traced 2 paths between sites, and 4 exchanges with one surface atom, of which DFT followed the lowest if it came within about 0.6 eV of the hops. Every energy here is DFT's, but which sites a saddle joins, and the stability of each point in other directions, rest on that corrected potential. An exchange that DFT didn't follow can still end far below the adatom's lowest site.", "left_out": "The energies have no zero-point or thermal part, and no spin–orbit coupling. The cell is neutral, and the surface has no defects but those named."}, "known_errors": ["Against 87 measured barriers on flat faces, mostly of metals, r²SCAN+rVV10's median error is 26% (0.08 eV), more often too high than too low, which misses our mark of 20%. Between cases that share an adatom or a substrate and differ by over 0.1 eV, it has the right order in 169 of 186 pairs, with a mean error of 47% of the mean difference. The measurements have errors too, and those of different laboratories sometimes differ severalfold. On the 67 that all three have, the median errors are 25% in r²SCAN+rVV10, 26% in PBEsol and 19% in RPBE.", "Against 26 measured adsorption energies of metal atoms, nearly all on metals, r²SCAN+rVV10's median error is 26% (0.53 eV; always guessing the measured median gives 15%), and it binds too strongly in 21. That misses our mark of 10%.", "A harder search from other starts, begun on another potential, was made for 24 random cases of this sort. It changed none of 31 barriers by over 0.03 eV, and 2 more had a value in only one of the searches. Rearranged structures are only met by chance, and it met one over 0.1 eV below the usual search's lowest in 1 of those cases. In one its lowest site was 1.6 eV (20%) higher.", "In 15 random cases on flat metals, two more layers with a finer k-mesh and more vacuum changed barriers by a mean of 0.01 eV (2% of their mean size) and at most 0.03 eV, and adsorption energies by a mean of 0.04 eV (1% or less of their mean size) and at most 0.14 eV. In 1 case the larger cell gave no barrier. In one more the two cells' lowest sites were unlike structures, 2.8 eV apart.", "In 11 random cases on flat metals, a wider cell changed barriers by a mean of 0.01 eV (3% of their mean size) and at most 0.07 eV, and adsorption energies by a mean of 0.04 eV (1% of their mean size) and at most 0.11 eV. In one more the two cells' lowest sites were unlike structures, 1.1 eV apart."], "meanings": "An adsorption energy is from the clean slab and the free atom, and is negative where the atom binds. A barrier for hopping is the highest saddle on the lowest route that was found from the adatom's lowest site to a copy of it, less that site's energy. A structure counts as rearranged, and not as a site, if an atom of the slab has left its place, or if the adatom lies over 2 Å below where it would touch the slab from above (by covalent radii).", "energies_eV": {"barrier for hopping, in the easiest direction": {"r²SCAN+rVV10": 0.287, "PBEsol": 0.27, "RPBE": 0.247}, "adsorption energy": {"r²SCAN+rVV10": -5.17, "PBEsol": -5.398, "RPBE": -4.222}}, "agreement_between_methods": ["The barrier for hopping spans 0.040 eV among these 3 methods, or 15% of their mean size.", "The adsorption energy spans 1.176 eV among these 3 methods, or 24% of their mean size.", "They agree on the sign of each energy that more than one of them gives."], "rates_per_second": {"about": "At 25, 100, 250 and 400 °C, for crossing one copy of that saddle from the site that its barrier counts from, by transition-state theory with no tunnelling or recrossing. Every method takes r²SCAN+rVV10's prefactors, which treat the adatom alone, on a held slab, as a quantum harmonic oscillator. The prefactors haven't been checked against measurements, and an error of 0.1 eV in a barrier changes a rate 49-fold at 25 °C and 5.6-fold at 400 °C.", "hopping, in the easiest direction": {"prefactor": "1.7e12, 1.7e12, 1.7e12, 1.7e12 (from vibrations of 2.1, 2.1 and 4.7 THz at the site, and 2.6 and 4.6 THz across the saddle)", "r²SCAN+rVV10": "2.3e7, 2.2e8, 2.8e9, 1.2e10", "PBEsol": "4.5e7, 3.7e8, 4.1e9, 1.6e10", "RPBE": "1.1e8, 7.6e8, 6.9e9, 2.3e10", "fastest_over_slowest": "4.7, 3.5, 2.4, 2"}}, "routes_in_r²SCAN+rVV10": {"barrier for hopping, in the easiest direction": "Routes of this height span the whole plane. On the corrected potential one of them has 2 moves, of 1.6 and 1.6 Å, and advances by (-1.4, -2.4) Å."}, "sites_and_saddles_in_r²SCAN+rVV10": {"lowest site": {"place": "an fcc hollow (above no atom of the second layer)", "nearest_neighbours_A": "3 Ir at 2.56", "height_over_the_clean_slab's_outermost_atom_A": 2.04, "most_displaced_atom_of_the_slab": "Ir, by 0.05 Å", "adatom's_Bader_charge_e": -0.15, "adatom's_Hirshfeld_moment_muB": 0.0, "change_in_the_work_function_eV": -0.42, "atoms_around_the_adatom_A": "Pt 0.00 0.00 0.00; Ir 1.38 -0.80 -2.00; Ir 0.00 1.60 -2.00; Ir -1.38 -0.80 -2.00; Ir 2.73 1.58 -2.03; Ir 0.00 -3.15 -2.03; Ir -2.73 1.58 -2.03"}, "saddle of the hop": {"energy_over_the_lowest_site_eV": 0.287, "place": "a bridge", "nearest_neighbours_A": "2 Ir at 2.49", "height_over_the_clean_slab's_outermost_atom_A": 2.05, "most_displaced_atom_of_the_slab": "Ir, by 0.07 Å", "adatom's_Bader_charge_e": -0.15, "adatom's_Hirshfeld_moment_muB": 0.0, "change_in_the_work_function_eV": -0.38, "adatom's_rough_share_of_the_motion_along_the_path": 0.96, "atoms_around_the_adatom_A": "Pt 0.00 0.00 0.00; Ir 0.67 -1.25 -2.04; Ir -0.75 1.21 -2.04; Ir 1.98 1.14 -2.01; Ir -2.06 -1.19 -2.02; Ir 3.37 -1.20 -2.05; Ir 0.65 3.52 -2.05; Ir -3.45 1.16 -2.05; Ir -0.72 -3.56 -2.05"}, "other site 1": {"energy_over_the_lowest_site_eV": 0.075, "place": "an hcp hollow (above an atom of the second layer)", "nearest_neighbours_A": "3 Ir at 2.56", "height_over_the_clean_slab's_outermost_atom_A": 2.03, "most_displaced_atom_of_the_slab": "Ir, by 0.05 Å", "adatom's_Bader_charge_e": -0.14, "adatom's_Hirshfeld_moment_muB": 0.0, "change_in_the_work_function_eV": -0.41, "atoms_around_the_adatom_A": "Pt 0.00 0.00 0.00; Ir 0.00 -1.61 -2.00; Ir 1.39 0.80 -2.00; Ir -1.39 0.80 -2.00; Ir 2.73 -1.58 -2.03; Ir 0.00 3.15 -2.03; Ir -2.73 -1.58 -2.03"}}, "clean_surface": {"work_function_eV": {"r²SCAN+rVV10": 5.57, "PBEsol": 5.57, "RPBE": 5.31}, "top_layer's_d_band_centre_from_the_Fermi_level_eV": {"r²SCAN+rVV10": {"Ir": -2.32}}}, "free_atom": {"moment_muB": {"r²SCAN+rVV10": 2.0, "PBEsol": 2.0, "RPBE": 2.0}, "has_fractional_occupations_in": ["PBEsol"]}, "run_times": ["r²SCAN+rVV10 relaxation of a bulk metal in the DFT code (1 atoms): 12 s on 8 vCPUs (AMD EPYC).", "r²SCAN+rVV10 relaxation of a clean slab (64 atoms): 551 s on 16 vCPUs (AMD EPYC).", "search for sites and paths on the learned potential PET-MAD-S v1.6.0 (65 atoms): 174 s on 8 vCPUs (AMD EPYC).", "r²SCAN+rVV10 single points that steer the search in the DFT code, 2 runs (65 atoms): 223 to 367 s each on 16 vCPUs (AMD EPYC).", "search for sites and paths on the learned potential PET-MAD-S v1.6.0, corrected to the DFT points so far, 3 runs (65 atoms): 121 to 284 s each on 8 vCPUs (AMD EPYC, Intel Xeon).", "r²SCAN+rVV10 points that settle a minimum, and its search for lower states, in the DFT code, 2 runs (65 atoms): 948 to 2,288 s each on 16 vCPUs (AMD EPYC, Intel Xeon Platinum 8375C).", "r²SCAN+rVV10 points that settle a saddle, and its search for lower states, in the DFT code (65 atoms): 2,350 s on 16 vCPUs (Intel Xeon).", "r²SCAN+rVV10 single point of a clean slab, with the search for lower states, in the DFT code (64 atoms): 474 s on 16 vCPUs (AMD EPYC).", "r²SCAN+rVV10 states of a free atom in the DFT code (1 atoms): 323 s on 8 vCPUs (AMD EPYC).", "r²SCAN+rVV10 single points for the adatom's vibrations in the DFT code, 2 runs (65 atoms): 412 to 772 s each on 16 vCPUs (Intel Xeon, Intel Xeon Platinum 8375C).", "PBEsol relaxation of a bulk metal in the DFT code (1 atoms): 8 s on 8 vCPUs (AMD EPYC).", "PBEsol relaxation of a clean slab, 2 runs (64 atoms): 17 to 185 s each on 16 vCPUs (AMD EPYC).", "PBEsol single point of a clean slab, with the search for lower states, in the DFT code (64 atoms): 175 s on 16 vCPUs (AMD EPYC).", "PBEsol states of a free atom in the DFT code (1 atoms): 16 s on 8 vCPUs (AMD EPYC).", "PBEsol points that settle a minimum, and its search for lower states, in the DFT code, 2 runs (65 atoms): 369 to 431 s each on 16 vCPUs (Intel Xeon, Intel Xeon 6975P-C).", "PBEsol points that settle a saddle, and its search for lower states, in the DFT code (65 atoms): 410 s on 16 vCPUs (Intel Xeon 6975P-C).", "RPBE relaxation of a bulk metal in the DFT code (1 atoms): 9 s on 8 vCPUs (AMD EPYC).", "RPBE relaxation of a clean slab, 2 runs (64 atoms): 16 to 190 s each on 16 vCPUs (AMD EPYC).", "RPBE single point of a clean slab, with the search for lower states, in the DFT code (64 atoms): 210 s on 16 vCPUs (AMD EPYC).", "RPBE states of a free atom in the DFT code (1 atoms): 24 s on 8 vCPUs (AMD EPYC).", "RPBE points that settle a minimum, and its search for lower states, in the DFT code, 2 runs (65 atoms): 276 to 284 s each on 16 vCPUs (AMD EPYC).", "RPBE points that settle a saddle, and its search for lower states, in the DFT code (65 atoms): 609 s on 16 vCPUs (AMD EPYC 9755)."]}